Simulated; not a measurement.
{"material": "amorphous SiO₂/largely crystalline HfO₂ with an oxide layer of 75% B and 25% Hg", "family": "dipole layers between amorphous silica and largely crystalline hafnia", "design": {"dopant": "Hg", "codopant": "B", "share": 75}, "added_cations_1e14_per_cm2": {"B": 5.44, "Hg": 1.81}, "method": "Learned potentials made this structure. NEP89 quenched the two films, and PET-MAD relaxed them, and then, with every mass set to 25 u, melted the middle of the stack at 5000 K, held it at 3200 K for 4.5 ps, cooled it to 1400 K in 9 ps and then to 100 K, and relaxed it. r²SCAN at 500 eV (PAW, Γ point, dipole correction) then relaxed it for up to 12 steps, towards 0.12 eV/Å. Atoms tagged 0 stayed where the potentials put them, and those tagged 2 moved as one body. The undoped stacks' and crystalline oxides' values were calculated beforehand in the DFT code, with the same PAW files. A threshold shift is the vacuum step of a blank, which is the same stack with a layer of HfO₂, less this stack's.", "check_against_measurements": "This method missed its check: for six elements, differences between mean shifts were 0.32 V off, where 0.25 was allowed and predicting no change gives 0.44. That supports a large change's direction, and not its size. The other quantities are unchecked. No measured shift was compared for B. No measured shift was compared for Hg.", "limits": "There is no silicon channel, gate metal or fixed charge, and the layer was put at the interface by hand. The potentials have no explicit long-range electrostatics. PET-MAD's energies favour large dipoles more than r²SCAN's do, so it probably exaggerates differences between layers. The slab's free faces can set its gap. The melt's height is fixed by an assumed volume for each oxide, which the added thickness mostly repeats.", "note": "This is one small glass. Its step scatters from glass to glass by 0.6 to 1.2 V, depending on the layer, so only the mean of many is a prediction. A state's shares are as the DFT code divides it among the atoms, and another division would give other shares.", "zero_of_the_shifts": "The blank only adds HfO₂ to HfO₂, which should shift nothing, yet its vacuum step lies 0.26 ± 0.05 V from that of the stack with no layer, for an unknown cause. So the zero of these shifts is unsure by about that much, and those from the blank were mostly more negative than the measured ones.", "threshold_shift_of_all_cells_V": {"mean": -0.563, "standard_error": 0.1, "cells": 96, "mean_from_the_stack_with_no_layer": -0.303}, "r2SCAN": {"vacuum_step_hafnia_less_silica_eV": -0.229, "slab_gap_eV": 2.442, "highest_filled_state_shares": {"Si": 0.0, "O": 0.95, "Hf": 0.05, "B": 0.0, "Hg": 0.0}, "lowest_empty_state_shares": {"Si": 0.0, "O": 0.48, "Hf": 0.11, "B": 0.01, "Hg": 0.39}, "threshold_shift_V": -0.932, "largest_force_left_eV_per_angstrom": 0.086, "dopants": {"B": {"effective_coordination_number": 2.93, "oxygen_bond_angstrom": 1.376, "share_of_its_oxygens_on_Si": 0.06, "share_of_its_oxygens_on_Hf": 0.94}, "Hg": {"effective_coordination_number": 2.96, "oxygen_bond_angstrom": 2.166, "share_of_its_oxygens_on_Si": 0.0, "share_of_its_oxygens_on_Hf": 1.0}}, "Si_O_Si_bridges": 47, "oxygens_on_one_Si": 2, "O_O_bonds": 0}, "structure_from_the_learned_potentials": {"cell_angstrom": [10.5, 10.5, 29.0], "elements": "Si Si O O Si O Si O Si Si O O O O O O Si O O Si O O Si O O O O O Si O O O O Si O O Si Si O O Si O Si Si O O Si Si O O O O O O Si O O O O O O O Si O O Si O Si Si O O Si O O O O O O Hf O Hf O O O Hf O O O O O O O Hf O O Hf O O O Hf O Hf Hf Hf Hf O Hf O Hf Hf O Hf O O O O O Hf O O Hf Hf O O Hf Hf O O O O O O O O O Hf Hf O O O Hf O Hf Hf B Hg O O O O O O O B B O B O O B Hg B O", "tags": "0101000011100001110111100100111111100110000111000101011000111001111011102221111221112111112212221111212212212112212121122121211112111222112111121111111111111111111", "positions_angstrom": [[4.026, 0.804, 6.128], [8.141, 3.831, 11.818], [7.85, 9.579, 5.282], [7.683, 6.64, 9.908], [6.425, 9.243, 6.04], [7.815, 1.216, 8.496], [9.622, 6.257, 5.957], [5.628, 2.714, 8.776], [4.779, 7.88, 10.876], [2.807, 2.447, 10.764], [1.35, 5.456, 11.626], [0.784, 2.546, 5.437], [5.471, 4.987, 5.489], [0.204, 5.222, 5.257], [9.85, 6.064, 7.576], [5.333, 7.728, 9.344], [6.929, 2.112, 9.595], [1.88, 9.82, 9.412], [6.724, 6.075, 7.549], [6.332, 6.466, 9.042], [10.433, 4.366, 9.709], [1.483, 2.906, 11.553], [0.499, 4.148, 11.222], [9.876, 7.841, 5.61], [8.093, 5.905, 5.448], [4.487, 9.409, 11.34], [2.8, 4.302, 5.377], [1.184, 4.244, 7.45], [7.486, 6.807, 11.516], [6.418, 1.294, 10.931], [1.633, 6.222, 9.103], [3.676, 3.718, 10.291], [4.509, 1.186, 18.993], [4.703, 4.011, 9.072], [5.574, 5.196, 9.69], [3.598, 0.368, 7.662], [8.024, 10.09, 8.406], [1.897, 6.627, 10.661], [10.018, 9.338, 14.25], [4.524, 2.376, 5.972], [1.084, 0.961, 5.74], [5.212, 10.276, 5.656], [9.383, 9.387, 5.852], [8.731, 9.446, 11.305], [9.722, 3.881, 12.147], [3.662, 1.416, 11.676], [1.238, 4.073, 5.838], [2.177, 0.593, 8.45], [4.113, 4.438, 7.629], [6.179, 0.708, 13.749], [6.049, 7.687, 5.641], [3.422, 7.006, 10.996], [2.629, 0.649, 5.26], [7.967, 9.457, 9.878], [7.011, 1.161, 12.468], [6.734, 9.429, 7.642], [9.28, 9.691, 7.457], [1.032, 0.646, 7.328], [7.809, 3.318, 10.296], [2.248, 1.88, 9.366], [0.936, 7.875, 10.939], [10.432, 10.447, 5.159], [4.257, 4.004, 6.072], [8.147, 0.022, 12.336], [7.61, 5.323, 12.168], [1.135, 9.451, 10.798], [10.172, 10.059, 10.926], [0.467, 5.274, 8.47], [3.53, 10.38, 12.212], [8.56, 7.952, 11.944], [1.988, 9.984, 12.046], [6.55, 6.152, 5.955], [5.513, 9.844, 23.029], [7.978, 8.425, 21.686], [2.963, 9.968, 23.142], [6.257, 2.866, 19.493], [2.855, 5.308, 14.164], [6.389, 9.086, 17.34], [7.876, 2.766, 15.632], [10.486, 9.995, 23.185], [9.814, 1.421, 22.832], [10.061, 3.422, 15.408], [0.201, 4.82, 20.985], [3.984, 10.441, 16.069], [9.582, 4.758, 22.699], [7.318, 6.568, 19.669], [4.124, 6.39, 15.858], [5.505, 8.342, 20.806], [6.488, 6.117, 17.456], [0.144, 1.132, 21.066], [3.074, 6.625, 23.07], [8.003, 4.573, 21.515], [0.226, 1.041, 18.904], [0.578, 3.084, 22.979], [8.447, 6.451, 23.16], [6.734, 10.029, 21.459], [6.01, 7.96, 14.751], [1.628, 1.223, 17.447], [1.702, 10.224, 19.463], [6.252, 6.114, 15.545], [5.542, 1.369, 21.223], [3.222, 10.428, 18.086], [4.218, 8.307, 22.581], [1.908, 3.08, 21.453], [6.025, 9.803, 15.296], [2.73, 8.334, 21.166], [1.619, 10.031, 21.536], [5.477, 5.071, 21.102], [4.27, 1.121, 22.833], [7.8, 10.491, 17.741], [1.655, 5.52, 16.747], [9.64, 8.1, 22.737], [0.387, 6.511, 23.041], [3.941, 8.644, 18.37], [2.808, 4.872, 21.226], [9.736, 7.521, 16.372], [5.795, 1.811, 23.841], [2.752, 6.866, 17.828], [0.258, 8.292, 21.182], [8.665, 3.031, 23.541], [6.944, 6.399, 21.643], [7.243, 4.592, 18.9], [8.053, 0.941, 22.111], [9.512, 1.508, 17.302], [4.337, 5.008, 22.735], [1.127, 4.742, 15.104], [8.213, 6.034, 15.146], [9.538, 9.872, 18.642], [1.455, 6.624, 19.349], [3.494, 3.085, 22.904], [0.011, 6.382, 14.546], [7.015, 0.102, 19.533], [9.236, 4.333, 19.14], [5.566, 6.837, 23.017], [2.748, 1.216, 21.312], [1.701, 6.535, 21.472], [0.552, 1.647, 15.744], [7.701, 3.836, 17.157], [6.026, 4.364, 23.521], [0.774, 3.089, 19.543], [0.887, 8.315, 15.269], [2.127, 2.842, 15.107], [5.692, 7.621, 18.782], [6.855, 2.878, 22.601], [5.482, 1.78, 19.766], [10.355, 7.906, 18.716], [2.586, 7.638, 14.474], [5.966, 7.308, 11.83], [9.334, 1.064, 14.72], [1.769, 10.47, 15.03], [6.112, 4.012, 15.02], [3.843, 10.236, 13.799], [4.324, 6.211, 18.781], [10.366, 4.119, 19.78], [9.387, 6.627, 15.395], [1.77, 8.584, 17.045], [3.128, 10.391, 14.976], [7.565, 2.689, 12.854], [8.068, 9.735, 15.542], [9.108, 10.187, 14.768], [4.173, 3.312, 15.046], [3.232, 6.476, 14.798], [6.836, 1.281, 16.446]]}, "structure_after_r2SCAN": {"cell_angstrom": [10.5, 10.5, 29.0], "elements": "Si Si O O Si O Si O Si Si O O O O O O Si O O Si O O Si O O O O O Si O O O O Si O O Si Si O O Si O Si Si O O Si Si O O O O O O Si O O O O O O O Si O O Si O Si Si O O Si O O O O O O Hf O Hf O O O Hf O O O O O O O Hf O O Hf O O O Hf O Hf Hf Hf Hf O Hf O Hf Hf O Hf O O O O O Hf O O Hf Hf O O Hf Hf O O O O O O O O O Hf Hf O O O Hf O Hf Hf B Hg O O O O O O O B B O B O O B Hg B O", "tags": "0101000011100001110111100100111111100110000111000101011000111001111011102221111221112111112212221111212212212112212121122121211112111222112111121111111111111111111", "positions_angstrom": [[4.026, 0.804, 6.128], [8.126, 3.892, 11.755], [7.85, 9.579, 5.282], [7.676, 6.724, 9.887], [6.425, 9.243, 6.04], [7.815, 1.216, 8.496], [9.622, 6.257, 5.957], [5.628, 2.714, 8.776], [4.75, 7.886, 10.876], [2.801, 2.47, 10.72], [1.297, 5.468, 11.646], [0.784, 2.546, 5.437], [5.471, 4.987, 5.489], [0.204, 5.222, 5.257], [9.85, 6.064, 7.576], [5.291, 7.73, 9.336], [6.943, 2.139, 9.562], [1.879, 9.826, 9.413], [6.724, 6.075, 7.549], [6.323, 6.491, 9.038], [10.422, 4.368, 9.699], [1.483, 2.918, 11.521], [0.48, 4.144, 11.212], [9.876, 7.841, 5.61], [8.093, 5.905, 5.448], [4.448, 9.408, 11.35], [2.8, 4.302, 5.377], [1.184, 4.244, 7.45], [7.491, 6.889, 11.5], [6.395, 1.335, 10.868], [1.616, 6.225, 9.123], [3.665, 3.749, 10.266], [4.392, 1.631, 18.904], [4.719, 4.021, 9.067], [5.595, 5.203, 9.685], [3.598, 0.368, 7.662], [8.024, 10.09, 8.406], [1.873, 6.636, 10.683], [9.938, 9.744, 14.166], [4.524, 2.376, 5.972], [1.084, 0.961, 5.74], [5.212, 10.276, 5.656], [9.383, 9.387, 5.852], [8.705, 9.548, 11.32], [9.701, 3.854, 12.119], [3.664, 1.432, 11.596], [1.238, 4.073, 5.838], [2.177, 0.593, 8.45], [4.113, 4.438, 7.629], [6.051, 0.834, 13.605], [6.049, 7.687, 5.641], [3.402, 6.998, 11.004], [2.629, 0.649, 5.26], [7.946, 9.497, 9.888], [6.962, 1.282, 12.405], [6.734, 9.429, 7.642], [9.28, 9.691, 7.457], [1.032, 0.646, 7.328], [7.82, 3.362, 10.233], [2.233, 1.91, 9.324], [0.927, 7.898, 10.95], [10.432, 10.447, 5.159], [4.257, 4.004, 6.072], [8.146, 0.184, 12.301], [7.68, 5.403, 12.111], [1.116, 9.474, 10.796], [10.157, 10.095, 10.895], [0.467, 5.274, 8.47], [3.509, 10.423, 12.189], [8.516, 8.061, 11.965], [1.962, 10.037, 12.031], [6.55, 6.152, 5.955], [5.419, 10.316, 22.921], [7.885, 8.897, 21.578], [2.87, 10.44, 23.034], [6.146, 3.308, 19.383], [2.82, 5.73, 14.125], [6.314, 9.43, 17.23], [7.858, 3.131, 15.652], [10.393, 10.467, 23.077], [9.721, 1.893, 22.724], [10.0, 3.841, 15.298], [0.113, 5.271, 20.883], [3.887, 10.85, 15.996], [9.488, 5.23, 22.591], [7.244, 7.051, 19.568], [4.011, 6.806, 15.889], [5.4, 8.805, 20.709], [6.313, 6.474, 17.437], [0.038, 1.63, 20.948], [2.981, 7.097, 22.962], [7.909, 5.045, 21.407], [0.112, 1.53, 18.773], [0.485, 3.556, 22.871], [8.354, 6.923, 23.052], [6.641, 10.501, 21.351], [5.859, 8.23, 14.654], [1.504, 1.675, 17.316], [1.585, 10.717, 19.36], [6.139, 6.417, 15.522], [5.449, 1.841, 21.115], [3.098, 10.879, 17.992], [4.124, 8.779, 22.472], [1.814, 3.552, 21.345], [5.886, 10.056, 15.205], [2.637, 8.806, 21.058], [1.526, 10.503, 21.428], [5.406, 5.511, 20.985], [4.176, 1.593, 22.725], [7.682, 10.878, 17.615], [1.511, 5.996, 16.632], [9.546, 8.572, 22.629], [0.294, 6.982, 22.933], [3.849, 9.109, 18.245], [2.715, 5.344, 21.117], [9.629, 7.957, 16.298], [5.702, 2.283, 23.733], [2.651, 7.325, 17.734], [0.164, 8.761, 21.076], [8.572, 3.502, 23.433], [6.85, 6.871, 21.534], [7.146, 5.044, 18.854], [7.96, 1.413, 22.003], [9.37, 1.998, 17.17], [4.244, 5.48, 22.626], [1.036, 5.192, 14.988], [8.089, 6.467, 15.116], [9.465, 10.335, 18.477], [1.334, 7.073, 19.244], [3.4, 3.557, 22.795], [-0.122, 6.801, 14.462], [6.916, 0.493, 19.408], [9.153, 4.8, 19.041], [5.473, 7.309, 22.908], [2.654, 1.688, 21.203], [1.608, 7.007, 21.364], [0.483, 2.064, 15.599], [7.58, 4.275, 17.103], [5.932, 4.836, 23.413], [0.707, 3.571, 19.408], [0.776, 8.726, 15.215], [2.037, 3.278, 14.977], [5.574, 8.06, 18.711], [6.762, 3.35, 22.493], [5.354, 2.245, 19.67], [10.242, 8.366, 18.65], [2.492, 8.035, 14.475], [5.951, 7.32, 11.812], [9.235, 1.451, 14.637], [1.701, 10.888, 14.907], [6.019, 4.37, 14.94], [3.783, 10.37, 13.782], [4.166, 6.695, 18.77], [10.292, 4.587, 19.666], [9.268, 7.064, 15.325], [1.646, 9.063, 16.983], [3.049, 10.726, 14.908], [7.453, 2.82, 12.78], [7.937, 10.104, 15.39], [8.997, 10.578, 14.661], [4.082, 3.695, 14.965], [3.152, 6.885, 14.798], [6.733, 1.671, 16.358]]}, "run_times": ["melt and quench of 2 cells with the learned potential PET-MAD, 64 runs (163 atoms): 2,008 to 6,392 s each on 4 vCPUs (AMD EPYC, Intel Xeon).", "r²SCAN relaxation, 120 runs (163 atoms): 135 to 1,587 s each on 16 vCPUs (AMD EPYC, Intel Xeon).", "HSE06 single point, 3 runs (163 atoms): 745 to 1,022 s each on 16 vCPUs (Intel Xeon)."]}